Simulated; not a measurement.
{"series": "Core levels after adsorption of GaEt3 on Si(100)", "what_changes": "how the surface is ended", "about": "These values are gathered from the members' own records, and the series may have further members that aren't given here. A pair of members is compared in the methods that have both. The methods disagree on it if two put it in opposite orders, each by more than any stated margin, and it's otherwise too close to tell if one is within that margin. Signs are counted likewise. A percentage is null where the mean size is within the margin. Agreement between methods doesn't show that they're right.", "quantities": [{"quantity": "Ga 2p3/2 binding energy from the clean face's vacuum level, in eV", "methods_and_checks": ["Plane-wave PAW DFT in VASP 6.6.1, as the difference of total energies with and without a core hole, corrected on a surface for the hole's periodic images. Each functional takes the same structure, which r²SCAN+rVV10 in our DFT code relaxed, mostly from a learned potential's proposal. Each element's binding energies are tied to one measured line, so the functionals' agreement on their size shows little, and it's their changes between members that test them. The runs have a frozen core, and on our test molecules r²SCAN's 2p shifts of Al, Si, P and S were on average 6 to 7% larger than all-electron PySCF's, by up to 0.6 eV, and some metals' were off by as large a share or more. A small shift whose initial- and final-state parts nearly cancel can be off by a larger one. A member with unlike atoms of an element gives the sort that its note names. Unless the quantity names an element, that atom can be of another element from one member to the next, as the one that binds comes first. Outside metals each face has its own zero, its vacuum level, so a change of binding energy between faces includes that of their potentials, and spectra wouldn't show it as it stands. Members can differ in their site and coverage, and their own records have the known errors."], "members": [{"member": "bare Si(100), with buckled dimers (p(2×2))", "note": "2p3/2 of Ga in GaEt3, bonded to 3 C, and to Si of the surface; its sort is unchecked against measurements", "r²SCAN": 1120.44, "HSE06": 1120.36, "PBEsol": 1120.36}, {"member": "Si(100)-(2×1), with one NH₂ and one H on each dimer, and every NH₂ on the same side of the row", "note": "2p3/2 of Ga in GaEt3, bonded to 3 C, and to N of the surface; its sort is unchecked against measurements", "r²SCAN": 1120.0, "HSE06": 1120.0, "PBEsol": 1119.87}, {"member": "Si(100)-(2×1), with one OH and one H on each dimer, and every OH on the same side of the row", "note": "2p3/2 of Ga in GaEt3, bonded to 3 C, and to O of the surface; its sort is unchecked against measurements", "r²SCAN": 1120.65, "HSE06": 1120.65, "PBEsol": 1120.52}], "agreement": {"margin": 0.1, "all methods": {"on_each_member's_sign": {"agree": 3, "disagree": 0}, "on_each_pair's_order": {"agree": 3, "disagree": 0}}, "HSE06 against r²SCAN": {"on_each_member's_sign": {"agree": 3, "disagree": 0}, "on_each_pair's_order": {"agree": 3, "disagree": 0}, "mean_difference": -0.0267, "mean_absolute_difference_as_percent_of_the_mean_size": 0.0, "mean_absolute_difference_in_changes_between_members_as_percent_of_their_mean_size": 12.3}, "PBEsol against r²SCAN": {"on_each_member's_sign": {"agree": 3, "disagree": 0}, "on_each_pair's_order": {"agree": 3, "disagree": 0}, "mean_difference": -0.113, "mean_absolute_difference_as_percent_of_the_mean_size": 0.0, "mean_absolute_difference_in_changes_between_members_as_percent_of_their_mean_size": 7.7}}}, {"quantity": "shift from free GaEt3's Ga bonded to 3 C, in eV", "methods_and_checks": ["Plane-wave PAW DFT in VASP 6.6.1, as the difference of total energies with and without a core hole, corrected on a surface for the hole's periodic images. Each functional takes the same structure, which r²SCAN+rVV10 in our DFT code relaxed, mostly from a learned potential's proposal. Each element's binding energies are tied to one measured line, so the functionals' agreement on their size shows little, and it's their changes between members that test them. The runs have a frozen core, and on our test molecules r²SCAN's 2p shifts of Al, Si, P and S were on average 6 to 7% larger than all-electron PySCF's, by up to 0.6 eV, and some metals' were off by as large a share or more. A small shift whose initial- and final-state parts nearly cancel can be off by a larger one. A member with unlike atoms of an element gives the sort that its note names. Unless the quantity names an element, that atom can be of another element from one member to the next, as the one that binds comes first. Outside metals each face has its own zero, its vacuum level, so a change of binding energy between faces includes that of their potentials, and spectra wouldn't show it as it stands. Members can differ in their site and coverage, and their own records have the known errors."], "members": [{"member": "bare Si(100), with buckled dimers (p(2×2))", "note": "2p3/2 of Ga in GaEt3, bonded to 3 C, and to Si of the surface; counted from free GaEt3's Ga bonded to 3 C; its sort is unchecked against measurements", "r²SCAN": -2.32, "HSE06": -2.41, "PBEsol": -2.3}, {"member": "Si(100)-(2×1), with one NH₂ and one H on each dimer, and every NH₂ on the same side of the row", "note": "2p3/2 of Ga in GaEt3, bonded to 3 C, and to N of the surface; counted from free GaEt3's Ga bonded to 3 C; its sort is unchecked against measurements", "r²SCAN": -2.77, "HSE06": -2.77, "PBEsol": -2.79}, {"member": "Si(100)-(2×1), with one OH and one H on each dimer, and every OH on the same side of the row", "note": "2p3/2 of Ga in GaEt3, bonded to 3 C, and to O of the surface; counted from free GaEt3's Ga bonded to 3 C; its sort is unchecked against measurements", "r²SCAN": -2.11, "HSE06": -2.12, "PBEsol": -2.15}], "agreement": {"margin": 0.1, "all methods": {"on_each_member's_sign": {"agree": 3, "disagree": 0}, "on_each_pair's_order": {"agree": 3, "disagree": 0}}, "HSE06 against r²SCAN": {"on_each_member's_sign": {"agree": 3, "disagree": 0}, "on_each_pair's_order": {"agree": 3, "disagree": 0}, "mean_difference": -0.0333, "mean_absolute_difference_as_percent_of_the_mean_size": 1.4, "mean_absolute_difference_in_changes_between_members_as_percent_of_their_mean_size": 13.6}, "PBEsol against r²SCAN": {"on_each_member's_sign": {"agree": 3, "disagree": 0}, "on_each_pair's_order": {"agree": 3, "disagree": 0}, "mean_difference": -0.0133, "mean_absolute_difference_as_percent_of_the_mean_size": 1.1, "mean_absolute_difference_in_changes_between_members_as_percent_of_their_mean_size": 9.1}}}, {"quantity": "C 1s binding energy from the clean face's vacuum level, in eV", "methods_and_checks": ["Plane-wave PAW DFT in VASP 6.6.1, as the difference of total energies with and without a core hole, corrected on a surface for the hole's periodic images. Each functional takes the same structure, which r²SCAN+rVV10 in our DFT code relaxed, mostly from a learned potential's proposal. Each element's binding energies are tied to one measured line, so the functionals' agreement on their size shows little, and it's their changes between members that test them. The runs have a frozen core, and on our test molecules r²SCAN's 2p shifts of Al, Si, P and S were on average 6 to 7% larger than all-electron PySCF's, by up to 0.6 eV, and some metals' were off by as large a share or more. A small shift whose initial- and final-state parts nearly cancel can be off by a larger one. A member with unlike atoms of an element gives the sort that its note names. Unless the quantity names an element, that atom can be of another element from one member to the next, as the one that binds comes first. Outside metals each face has its own zero, its vacuum level, so a change of binding energy between faces includes that of their potentials, and spectra wouldn't show it as it stands. Members can differ in their site and coverage, and their own records have the known errors."], "members": [{"member": "bare Si(100), with buckled dimers (p(2×2))", "note": "1s of C in GaEt3, bonded to 2 H, C and Ga; the mean of 2 at 288.07 and 1 at 288.11 in r²SCAN; its sort is unchecked against measurements", "r²SCAN": 288.08, "HSE06": 288.05, "PBEsol": 288.18}, {"member": "Si(100)-(2×1), with one NH₂ and one H on each dimer, and every NH₂ on the same side of the row", "note": "1s of C in GaEt3, bonded to 2 H, C and Ga; its sort is unchecked against measurements", "r²SCAN": 287.43, "HSE06": 287.46, "PBEsol": 287.53}, {"member": "Si(100)-(2×1), with one OH and one H on each dimer, and every OH on the same side of the row", "note": "1s of C in GaEt3, bonded to 2 H, C and Ga; its sort is unchecked against measurements", "r²SCAN": 287.56, "HSE06": 287.6, "PBEsol": 287.65}], "agreement": {"margin": 0.1, "all methods": {"on_each_member's_sign": {"agree": 3, "disagree": 0}, "on_each_pair's_order": {"agree": 3, "disagree": 0}}, "HSE06 against r²SCAN": {"on_each_member's_sign": {"agree": 3, "disagree": 0}, "on_each_pair's_order": {"agree": 3, "disagree": 0}, "mean_difference": 0.0133, "mean_absolute_difference_as_percent_of_the_mean_size": 0.0, "mean_absolute_difference_in_changes_between_members_as_percent_of_their_mean_size": 10.8}, "PBEsol against r²SCAN": {"on_each_member's_sign": {"agree": 3, "disagree": 0}, "on_each_pair's_order": {"agree": 3, "disagree": 0}, "mean_difference": 0.0967, "mean_absolute_difference_as_percent_of_the_mean_size": 0.0, "mean_absolute_difference_in_changes_between_members_as_percent_of_their_mean_size": 1.5}}}, {"quantity": "shift from free GaEt3's C bonded to 2 H, C and Ga, in eV", "methods_and_checks": ["Plane-wave PAW DFT in VASP 6.6.1, as the difference of total energies with and without a core hole, corrected on a surface for the hole's periodic images. Each functional takes the same structure, which r²SCAN+rVV10 in our DFT code relaxed, mostly from a learned potential's proposal. Each element's binding energies are tied to one measured line, so the functionals' agreement on their size shows little, and it's their changes between members that test them. The runs have a frozen core, and on our test molecules r²SCAN's 2p shifts of Al, Si, P and S were on average 6 to 7% larger than all-electron PySCF's, by up to 0.6 eV, and some metals' were off by as large a share or more. A small shift whose initial- and final-state parts nearly cancel can be off by a larger one. A member with unlike atoms of an element gives the sort that its note names. Unless the quantity names an element, that atom can be of another element from one member to the next, as the one that binds comes first. Outside metals each face has its own zero, its vacuum level, so a change of binding energy between faces includes that of their potentials, and spectra wouldn't show it as it stands. Members can differ in their site and coverage, and their own records have the known errors."], "members": [{"member": "bare Si(100), with buckled dimers (p(2×2))", "note": "1s of C in GaEt3, bonded to 2 H, C and Ga; the mean of 2 at -1.42 and 1 at -1.37 in r²SCAN; counted from free GaEt3's C bonded to 2 H, C and Ga; its sort is unchecked against measurements", "r²SCAN": -1.4, "HSE06": -1.47, "PBEsol": -1.43}, {"member": "Si(100)-(2×1), with one NH₂ and one H on each dimer, and every NH₂ on the same side of the row", "note": "1s of C in GaEt3, bonded to 2 H, C and Ga; counted from free GaEt3's C bonded to 2 H, C and Ga; its sort is unchecked against measurements", "r²SCAN": -2.06, "HSE06": -2.05, "PBEsol": -2.08}, {"member": "Si(100)-(2×1), with one OH and one H on each dimer, and every OH on the same side of the row", "note": "1s of C in GaEt3, bonded to 2 H, C and Ga; counted from free GaEt3's C bonded to 2 H, C and Ga; its sort is unchecked against measurements", "r²SCAN": -1.92, "HSE06": -1.92, "PBEsol": -1.96}], "agreement": {"margin": 0.1, "all methods": {"on_each_member's_sign": {"agree": 3, "disagree": 0}, "on_each_pair's_order": {"agree": 3, "disagree": 0}}, "HSE06 against r²SCAN": {"on_each_member's_sign": {"agree": 3, "disagree": 0}, "on_each_pair's_order": {"agree": 3, "disagree": 0}, "mean_difference": -0.02, "mean_absolute_difference_as_percent_of_the_mean_size": 1.5, "mean_absolute_difference_in_changes_between_members_as_percent_of_their_mean_size": 12.1}, "PBEsol against r²SCAN": {"on_each_member's_sign": {"agree": 3, "disagree": 0}, "on_each_pair's_order": {"agree": 3, "disagree": 0}, "mean_difference": -0.03, "mean_absolute_difference_as_percent_of_the_mean_size": 1.7, "mean_absolute_difference_in_changes_between_members_as_percent_of_their_mean_size": 3.0}}}, {"quantity": "shift from free GaEt3's C bonded to 3 H and C, in eV", "methods_and_checks": ["Plane-wave PAW DFT in VASP 6.6.1, as the difference of total energies with and without a core hole, corrected on a surface for the hole's periodic images. Each functional takes the same structure, which r²SCAN+rVV10 in our DFT code relaxed, mostly from a learned potential's proposal. Each element's binding energies are tied to one measured line, so the functionals' agreement on their size shows little, and it's their changes between members that test them. The runs have a frozen core, and on our test molecules r²SCAN's 2p shifts of Al, Si, P and S were on average 6 to 7% larger than all-electron PySCF's, by up to 0.6 eV, and some metals' were off by as large a share or more. A small shift whose initial- and final-state parts nearly cancel can be off by a larger one. A member with unlike atoms of an element gives the sort that its note names. Unless the quantity names an element, that atom can be of another element from one member to the next, as the one that binds comes first. Outside metals each face has its own zero, its vacuum level, so a change of binding energy between faces includes that of their potentials, and spectra wouldn't show it as it stands. Members can differ in their site and coverage, and their own records have the known errors."], "members": [{"member": "bare Si(100), with buckled dimers (p(2×2))", "note": "1s of C in GaEt3, bonded to 3 H and C; the mean of 2 at -1.38 and 1 at -1.04 in r²SCAN; counted from free GaEt3's C bonded to 3 H and C; its sort is unchecked against measurements", "r²SCAN": -1.27, "HSE06": -1.3, "PBEsol": -1.34}, {"member": "Si(100)-(2×1), with one NH₂ and one H on each dimer, and every NH₂ on the same side of the row", "note": "1s of C in GaEt3, bonded to 3 H and C; counted from free GaEt3's C bonded to 3 H and C; its sort is unchecked against measurements", "r²SCAN": -1.85, "HSE06": -1.84, "PBEsol": -1.87}, {"member": "Si(100)-(2×1), with one OH and one H on each dimer, and every OH on the same side of the row", "note": "1s of C in GaEt3, bonded to 3 H and C; counted from free GaEt3's C bonded to 3 H and C; its sort is unchecked against measurements", "r²SCAN": -1.54, "HSE06": -1.54, "PBEsol": -1.57}], "agreement": {"margin": 0.1, "all methods": {"on_each_member's_sign": {"agree": 3, "disagree": 0}, "on_each_pair's_order": {"agree": 3, "disagree": 0}}, "HSE06 against r²SCAN": {"on_each_member's_sign": {"agree": 3, "disagree": 0}, "on_each_pair's_order": {"agree": 3, "disagree": 0}, "mean_difference": -0.00667, "mean_absolute_difference_as_percent_of_the_mean_size": 0.9, "mean_absolute_difference_in_changes_between_members_as_percent_of_their_mean_size": 6.9}, "PBEsol against r²SCAN": {"on_each_member's_sign": {"agree": 3, "disagree": 0}, "on_each_pair's_order": {"agree": 3, "disagree": 0}, "mean_difference": -0.04, "mean_absolute_difference_as_percent_of_the_mean_size": 2.6, "mean_absolute_difference_in_changes_between_members_as_percent_of_their_mean_size": 8.6}}}]}